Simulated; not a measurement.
{"formula": "SrSiTeO6", "space_group": "P312", "property": "band gap", "method": {"name": "HSE06, without phonons or spin–orbit coupling, but for the values that name the coupling", "program": "dft"}, "notes": ["HSE06's band edges were sought on its k-mesh, at points where the ground state's bands lie at or near their edges, and where its own levels pointed to a narrower gap. So a place that symmetry doesn't fix is usually taken from those bands, and is only rough.", "The change that spin–orbit coupling makes to the gap is from HSE06 made self-consistent with it.", "Coordinates of k are in the reciprocal axes of the conventional cell."], "values": {"band_gap_eV": 5.42, "gap_type": "indirect", "valence_top_at": "near k = (0.25, 0, 0)", "conduction_bottom_at": "Γ", "least_direct_gap_eV": 5.6, "least_direct_gap_at": "Γ", "band_gap_with_spin_orbit_eV": 5.42, "least_direct_gap_with_spin_orbit_eV": 5.6}, "structure": {"cell": {"a": 4.952, "c": 5.44}, "sites": [["Sr", "1a", 0, 0, 0], ["Si", "1d", "1/3", "2/3", 0.5], ["Te", "1f", "2/3", "1/3", 0.5], ["O", "6l", 0.0187, 0.3912, 0.6915]], "relaxed_in": "r²SCAN", "starting_structure": "a calculated one, made by putting other elements into a structure from the Materials Project or the Crystallography Open Database and relaxing it with the learned potential PET-OMat"}, "ground_state": {"method": "r²SCAN", "program": "dft", "energy_above_hull_meV_per_atom": 9, "band_gap_eV": 4.27, "band_gap_with_spin_orbit_eV": 4.27, "magnetic_order": "none"}, "notes_on_the_results": {"on_the_method": {"known_error": "In our tests on crystals other than halides to which it gave 4 to 6 eV, HSE06 missed 14 measured band gaps by 0.4 eV on average, nearly always too narrow, and 28 edges of absorption by as much, either way."}}, "run_times": {"this_property": ["HSE06 single point with band energies, 2 runs (9 atoms): 8 s (48 k-points, bands at 1 k-point) and 11 s (4×4×4 k-mesh, bands at 3 k-points) on 16 vCPUs (AMD EPYC).", "HSE06+SOC single point with band energies (9 atoms, 48 k-points, bands at 1 k-point): 73 s on 16 vCPUs (Intel Xeon).", "Together these used 25 vCPU-minutes."]}}